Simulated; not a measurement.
{"series": "The I1 stacking fault on (0 0 0 1) in wurtzite ZnO, by free carriers", "what_changes": "the free carriers", "about": "These values are gathered from the members' own records, and the series may have further members that aren't given here. A pair of members is compared in the methods that have both. The methods disagree on it if two put it in opposite orders, each by more than any stated margin, and it's otherwise too close to tell if one is within that margin. Signs are counted likewise. A percentage is null where the mean size is within the margin. Agreement between methods doesn't show that they're right.", "quantities": [{"quantity": "the fault's energy, in mJ/m²", "methods_and_checks": [{"for": ["10×10²⁰ free electrons per cm³", "2×10²⁰ free electrons per cm³", "2×10²⁰ free holes per cm³", "10×10²⁰ free holes per cm³"], "about": "r²SCAN relaxed a member in the DFT code, with plane waves and PAW, and any other functional is a single point on that structure, scaled to its own volume but for HSE06 and TASK. The carriers have a uniform background of opposite charge in place of dopants, in the neutral crystal's lattice. The smearing weakens their binding, and a deep level can draw only on the carriers of this short cell. Against measured intrinsic, I2 and single Shockley faults in 20 semiconductors, the median error was 10% (6 mJ/m²) in r²SCAN, 11% in HSE06, 18% in PBEsol and 29% in LDA. r²SCAN missed by a factor of 1.7 to 4.6 in ZnO, where it was low, and in GaN, InN, BeO, ZnS and ZnSe, where it was high. Other stackings' energies weren't checked. The effect of strain or of carriers hasn't been checked against measurements."}, {"for": ["none"], "about": "r²SCAN relaxed a member in the DFT code, with plane waves and PAW, and any other functional is a single point on that structure, scaled to its own volume but for HSE06 and TASK. Against measured intrinsic, I2 and single Shockley faults in 20 semiconductors, the median error was 10% (6 mJ/m²) in r²SCAN, 11% in HSE06, 18% in PBEsol and 29% in LDA. r²SCAN missed by a factor of 1.7 to 4.6 in ZnO, where it was low, and in GaN, InN, BeO, ZnS and ZnSe, where it was high. Other stackings' energies weren't checked."}], "members": [{"member": "10×10²⁰ free electrons per cm³", "note": "In HSE06 the DFT code warned of excitonic_instability. That is a numerical caution on a cell with little or no gap, and not a finding.", "r2SCAN": 29.8, "HSE06": 36.7, "PBEsol": 22.8, "LDA": 21.5}, {"member": "2×10²⁰ free electrons per cm³", "r2SCAN": 33.0, "HSE06": 39.6, "PBEsol": 25.6, "LDA": 24.5}, {"member": "none", "r2SCAN": 34.1, "HSE06": 40.9, "PBEsol": 26.7, "LDA": 25.6}, {"member": "2×10²⁰ free holes per cm³", "r2SCAN": 34.0, "HSE06": 40.9, "PBEsol": 26.7, "LDA": 25.7}, {"member": "10×10²⁰ free holes per cm³", "note": "In HSE06 the DFT code warned of excitonic_instability. That is a numerical caution on a cell with little or no gap, and not a finding.", "r2SCAN": 33.8, "HSE06": 40.4, "PBEsol": 26.5, "LDA": 25.5}], "agreement": {"margin": 2.0, "all methods": {"on_each_member's_sign": {"agree": 5, "disagree": 0}, "on_each_pair's_order": {"agree": 4, "disagree": 0, "too_close_to_tell": 6}}, "HSE06 against r2SCAN": {"on_each_member's_sign": {"agree": 5, "disagree": 0}, "on_each_pair's_order": {"agree": 4, "disagree": 0, "too_close_to_tell": 6}, "mean_difference": 6.76, "mean_absolute_difference_as_percent_of_the_mean_size": 20.5, "mean_absolute_difference_in_changes_between_members_as_percent_of_their_mean_size": null}, "PBEsol against r2SCAN": {"on_each_member's_sign": {"agree": 5, "disagree": 0}, "on_each_pair's_order": {"agree": 4, "disagree": 0, "too_close_to_tell": 6}, "mean_difference": -7.28, "mean_absolute_difference_as_percent_of_the_mean_size": 22.1, "mean_absolute_difference_in_changes_between_members_as_percent_of_their_mean_size": null}, "LDA against r2SCAN": {"on_each_member's_sign": {"agree": 5, "disagree": 0}, "on_each_pair's_order": {"agree": 4, "disagree": 0, "too_close_to_tell": 6}, "mean_difference": -8.38, "mean_absolute_difference_as_percent_of_the_mean_size": 25.4, "mean_absolute_difference_in_changes_between_members_as_percent_of_their_mean_size": null}}}]}